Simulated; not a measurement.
{"formula": "CsC6HO4Cl2·2H2O", "space_group": "P2_1/c", "property": "band gap", "method": {"name": "HSE06, without phonons or spin–orbit coupling, but for the values that name the coupling", "program": "dft", "known_error": "In our tests on 150 semiconductors to which it gave 1 to 4 eV, HSE06 missed the measured gap by 0.3 eV on average, and was up to about 1 eV too narrow in ionic ones."}, "notes": ["HSE06's band edges were sought on its k-mesh, at points where the ground state's bands lie at or near their edges, and where its own levels pointed to a narrower gap. So a place that symmetry doesn't fix is usually taken from those bands, and is only rough.", "Coordinates of k are in the reciprocal axes of the conventional cell."], "caution": "The crystal's structure or ground state is in some doubt; see the notes after the results.", "values": {"band_gap_eV": 2.04, "gap_type": "direct", "valence_top_at": "near k = (0.24, 0, 0.08)", "conduction_bottom_at": "near k = (0.24, 0, 0.08)", "least_direct_gap_eV": 2.04, "band_gap_with_spin_orbit_eV": 2.04}, "structure": {"cell": {"a": 9.332, "b": 6.799, "c": 17.34, "beta": 116.81}, "sites": [["Cs", "4e", 0.1771, 0.0585, 0.1438], ["H", "4e", 0.0631, 0.1263, 0.4443], ["H", "4e", 0.0867, 0.6384, 0.0392], ["H", "4e", 0.2315, 0.5347, 0.1786], ["H", "4e", 0.3756, 0.0332, 0.7705], ["H", "4e", 0.4529, 0.0746, 0.6713], ["C", "4e", 0.3011, 0.6899, 0.4758], ["C", "4e", 0.3022, 0.7386, 0.8985], ["C", "4e", 0.3991, 0.2384, 0.9479], ["C", "4e", 0.4003, 0.1849, 0.5235], ["C", "4e", 0.4402, 0.6778, 0.8966], ["C", "4e", 0.4637, 0.6688, 0.5571], ["O", "4e", 0.0541, 0.6222, 0.0844], ["O", "4e", 0.1782, 0.6437, 0.4811], ["O", "4e", 0.2809, 0.1228, 0.5304], ["O", "4e", 0.3338, 0.0338, 0.7078], ["O", "4e", 0.4381, 0.6101, 0.8259], ["O", "4e", 0.4625, 0.5913, 0.6218], ["Cl", "4e", 0.1225, 0.7293, 0.8054], ["Cl", "4e", 0.2173, 0.2291, 0.8561]], "relaxed_in": "r²SCAN+rVV10", "starting_structure": "a measured one from the Crystallography Open Database"}, "ground_state": {"method": "r²SCAN+rVV10", "program": "dft", "energy_above_hull_meV_per_atom": 233, "band_gap_eV": 1.3, "magnetic_order": "none"}, "notes_on_the_results": {"notes": ["The conduction bands are as low at Γ, to within 0.01 eV.", "Spin–orbit coupling doesn't change the gap in r²SCAN on this structure, and so is taken not to change HSE06's.", "The remaining notes are on the crystal's structure and ground state.", "Its volume ends 6% smaller than in the measured structure from which it began."]}, "run_times": {"this_property": ["HSE06 single point with band energies (80 atoms, 8 k-points, bands at 5 k-points): 33 s on 32 vCPUs (AMD EPYC).", "r²SCAN single point, 2 runs (80 atoms): 9 s (12 k-points) and 23 s (50 k-points) on 16 vCPUs (AMD EPYC).", "r²SCAN single point with band energies, 3 runs (80 atoms, 12 k-points): from 14 s (bands at 20 k-points) to 37 s (bands at 55 k-points) on 16 vCPUs (AMD EPYC), summing to 76 s.", "r²SCAN+SOC single point with band energies (80 atoms, 12 k-points, with a search for the band edges over many further k-points): 2.4 min on 16 vCPUs (AMD EPYC).", "Together these used 85 vCPU-minutes.", "Of these, the runs added for a study of the band edges with spin–orbit coupling (methods run: r²SCAN, r²SCAN+SOC) used 67 vCPU-minutes.", "A calculation may also rest on runs that weren't added for it."]}}